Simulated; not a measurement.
{"step": "CH3* → CH2* + H*", "face": "Cu(111)", "about": "Part of a network of reactions for the thermal atomic layer deposition of Cu on itself. The slab was cut from the crystal at rev-vdW-DF2's lattice (a = 3.608 Å), and is 6.2 Å thick, with its lowest 50% of atoms held. In rev-vdW-DF2's tests of this slab with Cl, CO and an adatom, a finer k-mesh than the energies' moved an energy of adsorption by up to 0.02 eV (1.4%), a wider cell (where the site was the same) by 0.03 eV (2.2%), and more held layers by 0.04 eV (3.0%), where the percentages are of those energies' mean size.", "method": "Plane-wave PAW DFT in our DFT code. rev-vdW-DF2 made the structures and vibrations, from starts that learned potentials proposed, and r²SCAN+rVV10, optB88-vdW and RPBE are single points on those structures. optB88-vdW is close kin to rev-vdW-DF2, so their agreement shows little, and RPBE has no dispersion, so it binds large fragments too weakly. A star marks what is adsorbed. Each fragment is alone in its cell on a clean face, where a film that grows is crowded and rough. Energies are electronic, with no zero-point energy unless they say so. The slab is Cu64, with its lowest 32 atoms held, in a cell of 0.90 nm² by 22.5 Å, with a dipole correction. Its k-mesh is 2×2 shifted for structures and 4×4 shifted for energies, which are extrapolated from a Gaussian smearing of 0.2 eV. Each energy had a search for lower electronic states. rev-vdW-DF2's also tested for a magnet, and the other methods have spin only where it found one. Wavenumbers are with the slab held still, so by the reduced mass the stretch of a bond to one of its atoms is too low, by up to about half where that atom is much the lighter. Reactants and products are each at their lowest found, and apart, from runs that aren't among those timed here. Atoms count as bonded within 1.22 times the sum of their covalent radii plus 0.1 Å, and hollows of different stacking aren't told apart.", "search": "The learned potential PET-MAD began 18 scans and 40 guesses with the bonds half made, and refined the lowest, which it also tried at 24 other places. Another learned potential climbed from 32 copies of the lowest tops. DFT tried 3 of the lowest paths, and a lower one may exist. Moves between sites and conformers are taken to be faster than the step. One calculator jumped between all these structures, which is the likely cause of any warning on its trajectory's energy.", "known_errors": ["Against 15 barriers of small molecules on Ru, Rh, Ir and NiAl, derived from measurements (three are those of functionals that match molecular beams, one of them RPBE), the mean absolute error was 0.41 eV (46% of the mean size) in rev-vdW-DF2, 0.50 (55%) in r²SCAN+rVV10, 0.35 (39%) in optB88-vdW and 0.16 (18%) in RPBE. On average rev-vdW-DF2 put the 7 from the gas 0.56 eV (77%) too low, the 5 splittings on the surface 0.29 eV (31%) too low and the 3 recombinations 0.28 eV (22%) too high. In rev-vdW-DF2, 29 differences between them of over 0.2 eV (0.87 on average) were 58% off, and 86% had the right sign. So rev-vdW-DF2 missed our pass mark (0.2 eV and 25%, with differences under 50% off and 85% right in sign). RPBE met it. Trends between faces are barely tested. No measured case had a halogen, a precursor or a large ligand, or was on Mo or a silicide.", "A random 162 steps were searched again on PET-MAD alone, about three times as hard and from another seed. In rev-vdW-DF2 its top was over 0.1 eV lower (about 14% of a typical barrier) in 24, and that much higher in 11. Only 10 of the lower ones were converged saddles that lead to the products, and those were at most 0.5 eV lower.", "As a test of the program alone, VASP made r²SCAN+rVV10 single points on the same structures for 1099 steps of smaller fragments without spin. Its barriers differed from our DFT code's by a mean 0.004 eV (0.6% of their mean size), and by at most 0.03."], "outcome": "The top is a saddle that was converged on DFT's forces, with a negative curvature along its mode. DFT relaxations from its two sides gave the structures before and after it. Those could stop at 0.05 eV/Å, so either may be a shelf and no true minimum.", "top_above_the_reactants_eV": {"rev-vdW-DF2": 1.39, "r²SCAN+rVV10": 1.39, "optB88-vdW": 1.44, "RPBE": 1.47, "range": "0.08 eV, 6% of their mean size (0.05 eV without RPBE)"}, "reaction_energy_eV": {"rev-vdW-DF2": 0.78, "r²SCAN+rVV10": 0.71, "optB88-vdW": 0.83, "RPBE": 0.87, "range": "0.16 eV, 20% of their mean size (0.12 eV without RPBE)", "signs": "agree"}, "rates": {"about": "By transition-state theory, at kT/h over the highest in free energy of the top and the two sides, with no tunnelling, diffusion or count of equivalent paths. Where two fragments meet, a constant is per site, and is to be multiplied by both coverages. The adsorbate's atoms vibrate harmonically on a rigid slab, with imaginary modes and those under 50 cm⁻¹ raised to that, which understates the entropy of what is loosely bound.", "°C": [200, 300, 400], "forward": {"rev-vdW-DF2_zero_point_change_to_the_top_eV": -0.16, "rev-vdW-DF2_prefactor_over_the_top_at_300_°C_per_s": "2.2e+12", "log10_rate_constant_per_s": {"rev-vdW-DF2": [-0.8, 1.5, 3.2], "r²SCAN+rVV10": [-0.8, 1.5, 3.2], "optB88-vdW": [-1.3, 1.1, 2.8], "RPBE": [-1.6, 0.9, 2.6], "range": [0.8, 0.6, 0.6], "range_without_RPBE": [0.5, 0.4, 0.4]}}, "backward": {"rev-vdW-DF2_zero_point_change_to_the_top_eV": -0.01, "rev-vdW-DF2_prefactor_over_the_top_at_300_°C_per_s": "4.2e+12", "log10_rate_constant_per_s": {"rev-vdW-DF2": [6.2, 7.4, 8.2], "r²SCAN+rVV10": [5.4, 6.7, 7.6], "optB88-vdW": [6.2, 7.4, 8.2], "RPBE": [6.4, 7.5, 8.3], "range": [1.0, 0.8, 0.7], "range_without_RPBE": [0.8, 0.7, 0.6]}}}, "in_rev-vdW-DF2": {"apart": {"CH3*": "C to 3 Cu", "CH2*": "C to 3 Cu", "H*": "H to 3 Cu"}, "along_the_path": {"before": {"eV_against_the_top_on_the_structures_mesh": -1.36, "parting_C1–H4_Å": 1.11, "bonded": "C to 3 Cu"}, "top": {"eV_against_the_top_on_the_structures_mesh": 0.0, "parting_C1–H4_Å": 2.09, "bonded": "C to 3 Cu; H to 3 Cu"}, "after": {"eV_against_the_top_on_the_structures_mesh": -0.46, "parting_C1–H4_Å": 2.81, "bonded": "C to 3 Cu; H to 3 Cu"}}, "at_the_top": {"bonds_to_the_slab_Å": {"C1–Cu(s)": [1.92, 2.12, 2.36], "H4–Cu(s)": [1.69, 1.72, 1.82]}, "own_bonds_Å": {"C1–H2": 1.1, "C1–H3": 1.1}, "bader_charge_e": -0.55, "bader_charges_e": {"C1": -0.46, "H2": 0.04, "H3": 0.05, "H4": -0.18}, "work_function_eV": {"clean": 5.02, "with_it": 4.78}, "d_band_centre_of_the_bonded_atoms_when_clean_eV": -2.44, "largest_move_of_a_slab_atom_Å": 0.14, "wavenumbers_cm-1": "73i 248 324 460 475 613 704 825 1014 1313 2919 2969", "structure_Å": "C1 0.00 0.00 1.56; H2 0.28 -0.87 2.17; H3 -0.49 0.72 2.23; H4 -1.68 -1.11 1.00; Cu(s) -0.27 -1.81 0.06; Cu(s) -1.52 0.37 0.13; Cu(s) 1.11 0.48 0.07; Cu(s) -2.84 -1.84 0.02"}}, "run_times": ["a search for a fragment's poses with the learned potential PET-MAD (68 atoms): 76 s on 16 vCPUs (AMD EPYC).", "a search for a step's saddles with the learned potential PET-MAD (68 atoms): 764 s on 16 vCPUs (Intel Xeon).", "rev-vdW-DF2 search for a saddle and its ends in our DFT code, with the learned potential PET-MAD choosing the steps (68 atoms): 1,029 s on 16 vCPUs (Intel Xeon).", "rev-vdW-DF2 relaxation of a slab in our DFT code (64 atoms): 33 s on 16 vCPUs (AMD EPYC).", "rev-vdW-DF2 single point on a slab in our DFT code, with a search for lower electronic states, 3 runs (64 to 68 atoms): 61 to 559 s each on 16 vCPUs (AMD EPYC, Intel Xeon).", "r²SCAN+rVV10 single point on a slab in our DFT code, with a search for lower electronic states, 2 runs (64 to 68 atoms): 156 to 573 s each on 16 vCPUs (AMD EPYC, Intel Xeon).", "optB88-vdW single point on a slab in our DFT code, with a search for lower electronic states, 2 runs (64 to 68 atoms): 46 to 51 s each on 16 vCPUs (AMD EPYC).", "RPBE single point on a slab in our DFT code, with a search for lower electronic states, 2 runs (64 to 68 atoms): 42 to 104 s each on 16 vCPUs (AMD EPYC, Intel Xeon).", "searches for saddles and their ends with a learned potential, and not DFT (68 atoms): 14 s on one shared H100.", "rev-vdW-DF2 force constants of an adsorbate by finite differences in our DFT code (68 atoms): 693 s on 16 vCPUs (AMD EPYC)."]}